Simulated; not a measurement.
{"formula": "Ta4V2C3As3", "space_group": "C2/c", "property": "electric field gradients and quadrupole couplings", "method": {"name": "r²SCAN", "program": "dft", "known_error": "In our tests on 74 crystals, none a known magnet or with a U, 83 quadrupole couplings lay typically 10% from the measured ones, but small ones can be far off, and in four salts with nearly degenerate d orbitals Fe's Mössbauer splittings were mostly 1.6 to 3 times too large."}, "notes": ["The gradients are for atoms at rest. Vzz is the tensor's principal value of largest size. A coupling is the size of eQVzz/h, for the isotope's tabulated quadrupole moment Q (Stone, IAEA, INDC(NDS)-0833, 2021). A site's number counts its element's sites in the structure's order.", "Spin–orbit coupling is left out, which can move the gradients at and beside Ta. In our tests it moved some heavy elements' by next to nothing, and Bi's in Bi₂Se₃ by over half.", "The gradients are those of the magnetic state, whose order, uneven filling of the orbitals or slight distortion can give a site a gradient or an asymmetry that the structure's symmetry forbids. Where it makes a site's atoms differ, the largest is given. An NQR line leaves out the hyperfine field of that order, which would split it."], "caution": "Some of these results are doubtful; see the notes after them.", "structure": {"cell": {"a": 9.795, "b": 5.654, "c": 12.119, "beta": 105.65}, "sites": [["Ta", "8f", 0.1153, 0.0873, 0.0967], ["Ta", "8f", 0.2196, 0.0812, 0.4033], ["V", "8f", 0.0512, 0.4191, 0.9129], ["C", "4c", 0.25, 0.25, 0], ["C", "8f", 0.0834, 0.2504, 0.5], ["As", "4e", 0, 0.8945, 0.25], ["As", "8f", 0.1555, 0.4277, 0.2504]], "relaxed_in": "r²SCAN", "starting_structure": "a calculated one from the Open Quantum Materials Database"}, "values": {"sites": {"Ta1": {"Vzz_1e21_V_per_m2": 1.38, "asymmetry": 0.52, "isotope": "181Ta", "quadrupole_coupling_size_MHz": 106, "highest_NQR_line_MHz": 22.1}, "Ta2": {"Vzz_1e21_V_per_m2": 1.46, "asymmetry": 0.38, "isotope": "181Ta", "quadrupole_coupling_size_MHz": 112, "highest_NQR_line_MHz": 23.5}, "V": {"Vzz_1e21_V_per_m2": 0.78, "asymmetry": 0.77, "isotope": "51V", "quadrupole_coupling_size_MHz": 0.978, "highest_NQR_line_MHz": 0.196}, "C1": {"Vzz_1e21_V_per_m2": 0.63, "asymmetry": 0.12}, "C2": {"Vzz_1e21_V_per_m2": 0.27, "asymmetry": 0.93}, "As1": {"Vzz_1e21_V_per_m2": 6.32, "asymmetry": 0.44, "Vzz_axis": "along b", "isotope": "75As", "quadrupole_coupling_size_MHz": 47.5, "highest_NQR_line_MHz": 24.5}, "As2": {"Vzz_1e21_V_per_m2": 6.35, "asymmetry": 0.43, "Vzz_axis": "at 48° to its shortest bond (to V)", "isotope": "75As", "quadrupole_coupling_size_MHz": 47.7, "highest_NQR_line_MHz": 24.6}}}, "ground_state": {"method": "r²SCAN", "program": "dft", "energy_above_hull_meV_per_atom": 23, "magnetic_order": "antiferromagnetic"}, "notes_on_the_results": {"notes": ["By Löwdin's projections, As1's p orbital along the axis of Vzz holds 1.19 electrons, and the two across it 1.28 each on average; As2's p orbital along the axis of Vzz holds 1.19 electrons, and the two across it 1.28 each on average. These counts move charge from anions to cations, so they compare only between sites with like neighbours, and to about 0.03 electron. In our tests an imbalance of under 0.2 electron followed the gradient poorly.", "At Ta1, Ta2, V, C1 and C2, a coarser mesh of k-points may change the gradient by up to a quarter, or by 0.04 × 10²¹ V/m² where it is small.", "Where the asymmetry is near 1, Vzz's sign and axis say little.", "The remaining notes are on the crystal's structure and ground state.", "Only some starts reach its moments, and DFT often gives such a metal moments that the real one lacks, so this one's may not be real."]}, "run_times": {"this_property": ["r²SCAN single point with electric field gradients, 2 runs (24 atoms, spin-polarised): 2.9 min (288 k-points) and 4.6 min (605 k-points) on 16 vCPUs (AMD EPYC).", "r²SCAN single point (24 atoms, 288 k-points, spin-polarised): 4.6 min on 16 vCPUs (AMD EPYC).", "Together these used 3.2 vCPU-hours."]}}